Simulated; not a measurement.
{"formula": "CeMn2GaO6", "space_group": "R3", "property": "magnetic ordering temperature, exchange couplings and magnons", "method": {"name": "r²SCAN+U (U = 1 eV on Ce and 1.7 eV on Mn) fit to collinear orders' energies, with a classical Monte Carlo", "program": "The DFT code and UppASD 6.0.2", "known_error": "On oxides and fluorides with a U it was mostly too low, and came within a quarter of the measured ordering temperature for 7 of 9 in our first test but only 1 of 11 in a second, where it gave 0.1 to 2 times the measured one, and it was far too high for a ferromagnetic iodide."}, "notes": ["The couplings are from the energies of collinear orders, with the relaxed crystal held. 17 runs were made, in cells of up to 20 atoms. The k-meshes have 168 to 343 points.", "The Curie–Weiss temperature is much rougher than an ordering temperature, and can have the wrong sign where couplings compete.", "With a U the couplings and magnons may still be too strong. Classical spins order too low, which can hide that in the temperature.", "An element's sites are numbered as they come in the structure.", "The remaining notes are on the crystal's structure and ground state.", "In our tests on oxides, the gap in r²SCAN with a U missed measured ones by 0.5 eV on average, and was about as often too wide as too narrow.", "r²SCAN+U can choose the wrong magnetic order, or give one to a crystal that really has none."], "caution": "The crystal's structure or ground state is in some doubt; see the notes after the results.", "values": {"curie_temperature_K": null}, "structure": {"cell": {"a": 5.251, "c": 14.271}, "sites": [["Ce", "3a", 0, 0, 0], ["Mn", "3a", 0, 0, 0.2218], ["Mn", "3a", 0, 0, 0.7389], ["Ga", "3a", 0, 0, 0.5298], ["O", "9b", 0.0035, 0.3095, 0.1404], ["O", "9b", 0.0918, 0.748, 0.2945]], "relaxed_in": "r²SCAN+U (U = 1 eV on Ce and 1.7 eV on Mn)", "starting_structure": "a calculated one from the Alexandria database"}, "ground_state": {"method": "r²SCAN+U", "program": "dft", "energy_above_hull_meV_per_atom": 153, "magnetic_order": "ferromagnetic"}, "notes_on_the_results": {"notes": ["Because of the f moments of Ce, none of the figures below is given as a value.", "They are fitted to E = −Σ J e·e over pairs of unit vectors, so a positive J favours parallel spins. There are 7 couplings, out to 6.4 Å, which take in those of longer bonds. Of the couplings, 3 are too small to tell from none, and taken as none. The fit misses the energies by 4.7 meV per spin, where those energies span 110 meV per spin. So large a misfit could hide weak couplings that matter, so the results are rough. The spins are Mn1 3.8 and Mn2 5.4 μB, by the orders' net moments. In this method it is a metal, whose couplings can reach much further than these cells show, so the fit is rougher than an insulator's. Spin–orbit coupling is left out, and the functional describes the f moments of Ce badly, so what follows may be far from the truth.", "The chief couplings in meV, each with the first atom's number of such neighbours: Mn1–Mn2 +6.3 (3 at 3.71 Å), +31.7 (3 at 4.01 Å); Mn1–Mn1 +5.7 (6 at 5.64 Å); Mn2–Mn2 −3.6 (6 at 5.64 Å).", "All of one atom's couplings add up to: Mn1 +148, Mn2 +92.2 meV.", "In the model this order is stable against every small turn, so no spiral, canting or other order lies lower.", "In a classical Monte Carlo (UppASD) it orders at 322 K, against 478 K in mean field. The Curie–Weiss temperature is +405 K.", "Magnons, by UppASD's linear spin-wave theory without anisotropy: their band is 108 meV wide, and the stiffness D of ħω = Dq² is 119 meV Å². That is an exchange stiffness A of 3.8 pJ/m. The higher magnons would be broadened by the electrons' spin flips.", "With the same couplings, quantum spins that all had one S would have mean-field and Curie–Weiss temperatures (S + 1)/S times as large as these classical ones. But the model's moments differ in size, and if the real spins do too, no such factor holds.", "The remaining notes are on the crystal's structure and ground state.", "The Mn ions lie on a symmetry axis and, by a rough count from the net moment, may have their d level partly filled, and no run started from a Jahn–Teller distortion that alternates from ion to ion. So r²SCAN+U could have missed a gap that needs such a distortion, or an order of the orbitals or charges."]}, "run_times": {"this_property": ["r²SCAN+U single point, 2 runs (10 atoms, 7×7×7 k-mesh, spin-polarised): 42 to 43 s each on 4 vCPUs (AMD EPYC).", "r²SCAN+U single point, 15 runs (20 atoms, spin-polarised): from 36 s (196 k-points) to 4.7 min (168 k-points) on 16 vCPUs (AMD EPYC), summing to 37 min.", "UppASD, classical Heisenberg Monte Carlo temperature scan with the model's ground state and spin waves (2 spins and 12 couplings per cell, supercells of some thousands of spins): 20 s on 16 vCPUs (AMD EPYC).", "Together these used 9.9 vCPU-hours."]}}